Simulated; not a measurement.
{"formula": "V6SiC4", "space_group": "Cmcm", "property": "phonon-limited electrical resistivity", "method": {"name": "An attempt at harmonic phonons and their coupling to the electrons by linear response in PBEsol, without spin–orbit coupling, and then at the Boltzmann equation, whose result our own script scales to the converged plasma energy", "program": "dft", "known_error": "In our tests on 16 compounds, which were without spin–orbit coupling, it gave 0.45 to 1.6 times the measured resistivities, and typically 0.75 times. Those runs had passed the checks that this one failed."}, "notes": ["Spin fluctuations are left out, and if they are strong here they would add to the resistivity.", "It's in PBEsol since the DFT code's linear response in r²SCAN, as we've set it up, could have outlasted the time that we give a run."], "caution": "Some of these results are doubtful; see the notes after them.", "values": {"resistivity_300K_microohm_cm": null}, "structure": {"cell": {"a": 2.99, "b": 9.808, "c": 15.241}, "sites": [["V", "4a", 0, 0, 0], ["V", "4c", 0, 0.1413, 0.25], ["V", "8f", 0, 0.2786, 0.5804], ["V", "8f", 0, 0.4607, 0.1513], ["Si", "4c", 0, 0.8339, 0.25], ["C", "8f", 0, 0.0894, 0.1231], ["C", "8f", 0, 0.3613, 0.0402]], "relaxed_in": "r²SCAN", "starting_structure": "a calculated one from the Alexandria database"}, "ground_state": {"method": "r²SCAN", "program": "dft", "energy_above_hull_meV_per_atom": 43, "magnetic_order": "none"}, "notes_on_the_results": {"notes": ["No value is given. Its Fermi surface has features that are too fine for the mesh. No larger mesh was tried, by our limits on a calculation's memory and time.", "The run's numbers follow all the same. They may be far off.", "The DFT code relaxed the crystal again in PBEsol, where its volume is 1.9% smaller. Linear response gave its harmonic phonons and their coupling to the electrons, on a mesh that stands for a supercell 13 Å wide. The electrons' smearing of 0.4 eV, with which the phonons were calculated, can hide a weak charge-density wave. For the sums over the Fermi surface, the phonons and their coupling were interpolated onto a much denser mesh.", "By the Boltzmann equation, phonons give a perfect crystal 61.8 μΩ cm at 300 K, as the inverse of its mean conductivity. It is 47.6 along a, 58.0 along b and 96.9 along c.", "Carriers, in PBEsol: a plasma energy of 2.82 eV, 0.59 states per eV per atom at the Fermi level, and a root mean square speed of 0.23 × 10⁶ m/s. The plasma energy is a root mean square over directions. It is 3.27 along a, 2.90 along b and 2.19 along c. The density of states is averaged over much less than 0.1 eV, and a mean over that range differs from it.", "Scattering: λ = 0.55, and λ_tr = 0.63 with each collision counted by how much it turns the current. Half of λ_tr comes from phonons under 32.4 meV. The lifetime, by Drude's formula, is 9.93 fs.", "In μΩ cm, the resistivity is 1207 λ_tr over the square of the plasma energy in eV, times 0.79 for how fully 300 K excites the phonons, and times 0.82 for the rest: the current favours the states that scatter least, and the bands change within kT of the Fermi level. With only the temperature and the phonons' excitation changed, as in Ziman's formula, it rises by 0.462% per K at 300 K, and falls to 4.36 μΩ cm at 77 K, where that formula errs high. Half of the resistivity at 77 K comes from phonons under 23.8 meV.", "The mean free path, weighted by the current, is 3.55 nm. A square wire 8 nm wide along a, the best of three directions at right angles, would have 66.2 μΩ cm, if its walls scatter every electron diffusely. Wires in other directions may differ: in our two tests on cubic metals, they gave up to 7% more in NiAl, and about twice as much in ReO₃.", "By Drude's formula, the resistivity is scaled from the plasma energy on the Fermi surface's mesh to the converged one. The mean free path isn't scaled, and its change with the mesh isn't given. With an eighth of the points on the mesh for the Fermi surface, the resistivity comes out within 1%, and the wire's differs by 1%. The density of states on the mesh for the Fermi surface is 16% above the converged one, so λ is probably about as much too high. The figure that is given for the states at the Fermi level is the converged one, and not the mesh's. The phonons' own mesh wasn't refined. At q = (0, 0, 0.5), q = (0, 1, 0.5) and q = (0.5, 0.5, 0.5) in the reciprocal axes of the cell that is given, where a distortion would double the primitive cell, the phonons are merely interpolated, so an instability there could be missed."]}, "run_times": {"this_property": ["PBEsol single point (22 atoms, 48 k-points): 8 s on 4 vCPUs (Intel Xeon).", "PBEsol single point (22 atoms, 480 k-points): 19 s on 16 vCPUs (Intel Xeon).", "PBEsol relaxation (22 atoms, 216 k-points, 5 steps): 10 s on 16 vCPUs (AMD EPYC).", "PBEsol DFPT electron–phonon coupling with its ground state, Boltzmann resistivity and Eliashberg equations (22 atoms, 324 k-points, 12-point q-mesh, 6,144-point fine k- and q-mesh): 3.3 h on 60 vCPUs (Intel Xeon).", "Together these used 197 vCPU-hours."]}}